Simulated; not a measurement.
{"formula": "Ni5InP", "space_group": "P4/mmm", "property": "band gap", "method": {"name": "HSE06, without phonons or spin–orbit coupling, but for the values that name the coupling", "program": "dft", "known_error": "In our tests HSE06 closed several narrow gaps, of up to 0.3 eV, and an optical one of 0.75 eV. A zero can also be false where the real crystal has a lower symmetry."}, "structure": {"cell": {"a": 3.652, "c": 6.368}, "sites": [["Ni", "1a", 0, 0, 0], ["Ni", "4i", 0, 0.5, 0.3004], ["In", "1c", 0.5, 0.5, 0], ["P", "1b", 0, 0, 0.5]], "relaxed_in": "r²SCAN", "starting_structure": "a calculated one, made by putting other elements into a structure from the Materials Project or the Crystallography Open Database and relaxing it with the learned potential PET-OMat"}, "values": {"band_gap_eV": 0.0, "band_gap_with_spin_orbit_eV": 0.0}, "ground_state": {"method": "r²SCAN", "program": "dft", "energy_above_hull_meV_per_atom": 0, "band_gap_eV": 0.0, "magnetic_order": "none"}, "notes_on_the_results": {"notes": ["When HSE06 is made self-consistent with spin–orbit coupling, there is still no gap."]}, "run_times": {"this_property": ["HSE06 single point with band energies (7 atoms, 216 k-points, bands at 6 k-points): 15 s on 16 vCPUs (AMD EPYC).", "r²SCAN+SOC single point with band energies (7 atoms, 300 k-points, with a search for the band edges over many further k-points): 10 s on 16 vCPUs (AMD EPYC).", "HSE06+SOC single point with band energies (7 atoms, 216 k-points, bands at 2 k-points): 2.1 min on 16 vCPUs (AMD EPYC).", "Together these used 41 vCPU-minutes."]}}